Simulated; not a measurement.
{"formula": "C20H14BrClN2O2", "space_group": "P-1", "property": "spin–orbit splittings at the band edges", "method": {"name": "r²SCAN with spin–orbit coupling", "program": "dft", "known_error": "In our tests on 11 semiconductors with no atom heavier than tellurium, r²SCAN's split-off energies were typically 5% under the measured ones (in Carrier and Wei, arXiv:cond-mat/0403409), while its gaps are usually too narrow, and its spin splittings have had only one test against measurement (Sakano et al., arXiv:1205.3005)."}, "notes": ["The bands, and so the gap, were made self-consistent with spin–orbit coupling, with no atom moved.", "The crystal has an inversion, which with time reversal keeps every level twofold, so no band's spins are split.", "Coordinates of k are in the reciprocal axes of the conventional cell.", "The remaining notes are on the crystal's structure and ground state.", "In a crystal of molecules, the gap in r²SCAN+rVV10 was typically 35 to 45% narrower than by G₀W₀ in our tests."], "values": {"r²SCAN_gap_without_the_coupling_eV": 2.62, "r²SCAN_gap_with_the_coupling_eV": 2.62, "valence_top_at": "zone-boundary point k = (0, 0.5, 0)", "conduction_bottom_at": "zone-boundary point k = (0.5, 0, 0)", "valence_spin_splitting_meV": 0, "valence_spin_splitting_coefficient_α_eV_Å": 0, "conduction_spin_splitting_meV": 0, "conduction_spin_splitting_coefficient_α_eV_Å": 0}, "structure": {"cell": {"a": 6.956, "b": 10.578, "c": 12.291, "alpha": 71.08, "beta": 83.63, "gamma": 86.1}, "sites": [["C", "2i", 0.0672, 0.2451, 0.2436], ["C", "2i", 0.0688, 0.3705, 0.1598], ["C", "2i", 0.1388, 0.6781, 0.2344], ["C", "2i", 0.1541, 0.6636, 0.3489], ["C", "2i", 0.1538, 0.8047, 0.1531], ["C", "2i", 0.1818, 0.9156, 0.1843], ["C", "2i", 0.1846, 0.7732, 0.3837], ["C", "2i", 0.1982, 0.9026, 0.3003], ["C", "2i", 0.2229, 0.0207, 0.3335], ["C", "2i", 0.2262, 0.1562, 0.2459], ["C", "2i", 0.2265, 0.4078, 0.0779], ["C", "2i", 0.2807, 0.0751, 0.5966], ["C", "2i", 0.3062, 0.1919, 0.635], ["C", "2i", 0.3144, 0.3243, 0.562], ["C", "2i", 0.3233, 0.1651, 0.7527], ["C", "2i", 0.3436, 0.4266, 0.6051], ["C", "2i", 0.3563, 0.2659, 0.7967], ["C", "2i", 0.3695, 0.3958, 0.7213], ["C", "2i", 0.3862, 0.1948, 0.1647], ["C", "2i", 0.3854, 0.3199, 0.0807], ["H", "2i", 0.056, 0.562, 0.8422], ["H", "2i", 0.059, 0.7857, 0.6955], ["H", "2i", 0.1152, 0.5921, 0.2088], ["H", "2i", 0.1386, 0.5665, 0.4142], ["H", "2i", 0.1896, 1.0134, 0.1197], ["H", "2i", 0.2198, 0.8397, 0.5054], ["H", "2i", 0.2259, 0.5054, 0.0124], ["H", "2i", 0.2681, 0.1963, 0.4237], ["H", "2i", 0.3, 0.3508, 0.4702], ["H", "2i", 0.3109, 0.063, 0.8095], ["H", "2i", 0.3485, 0.5296, 0.5502], ["H", "2i", 0.3729, 0.2442, 0.8876], ["H", "2i", 0.5115, 0.1275, 0.1686], ["H", "2i", 0.5097, 0.3486, 0.0177], ["O", "2i", 0.1971, 0.7508, 0.4965], ["O", "2i", 0.2768, 0.9603, 0.663], ["N", "2i", 0.2379, 0.9998, 0.4423], ["N", "2i", 0.2619, 0.1026, 0.481], ["Br", "2i", 0.1262, 0.8237, 0.9961], ["Cl", "2i", 0.4283, 0.5233, 0.7705]], "relaxed_in": "r²SCAN+rVV10", "starting_structure": "a measured one from the Crystallography Open Database"}, "ground_state": {"method": "r²SCAN+rVV10", "program": "dft", "energy_above_hull_meV_per_atom": 299, "magnetic_order": "none"}, "notes_on_the_results": {"notes": ["Without the coupling, neither edge is a threefold level that lies clear of the other bands, so no split-off energy is given.", "The remaining notes are on the crystal's structure and ground state.", "Its volume ends 7% smaller than in the measured structure from which it began. The calculation leaves out thermal and zero-point expansion."]}, "run_times": {"this_property": ["r²SCAN single point, 2 runs (80 atoms): 10 s (12 k-points) and 29 s (54 k-points) on 16 vCPUs (Intel Xeon).", "r²SCAN single point with band energies, 2 runs (80 atoms, 12 k-points): 35 s (bands at 44 k-points) and 57 s (bands at 84 k-points) on 16 vCPUs (Intel Xeon).", "r²SCAN+SOC single point with band energies (80 atoms, 12 k-points, with a search for the band edges over many further k-points): 55 s on 16 vCPUs (Intel Xeon).", "Together these used 50 vCPU-minutes."]}}